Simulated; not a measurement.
{"material": "amorphous SiO₂/largely crystalline HfO₂ with an oxide layer of 75% Ta and 25% Li", "family": "dipole layers between amorphous silica and largely crystalline hafnia", "design": {"dopant": "Li", "codopant": "Ta", "share": 75}, "added_cations_1e14_per_cm2": {"Li": 1.81, "Ta": 5.44}, "method": "Learned potentials made this structure. NEP89 quenched the two films, and PET-MAD relaxed them, and then, with every mass set to 25 u, melted the middle of the stack at 5000 K, held it at 3200 K for 4.5 ps, cooled it to 1400 K in 9 ps and then to 100 K, and relaxed it. r²SCAN at 500 eV (PAW, Γ point, dipole correction) then relaxed it for up to 12 steps, towards 0.12 eV/Å. Atoms tagged 0 stayed where the potentials put them, and those tagged 2 moved as one body. The undoped stacks' and crystalline oxides' values were calculated beforehand in the DFT code, with the same PAW files. A threshold shift is the vacuum step of a blank, which is the same stack with a layer of HfO₂, less this stack's.", "check_against_measurements": "This method missed its check: for six elements, differences between mean shifts were 0.32 V off, where 0.25 was allowed and predicting no change gives 0.44. That supports a large change's direction, and not its size. The other quantities are unchecked. No measured shift was compared for Li.", "limits": "There is no silicon channel, gate metal or fixed charge, and the layer was put at the interface by hand. The potentials have no explicit long-range electrostatics. PET-MAD's energies favour large dipoles more than r²SCAN's do, so it probably exaggerates differences between layers. The slab's free faces can set its gap. The melt's height is fixed by an assumed volume for each oxide, which the added thickness mostly repeats.", "note": "This is one small glass. Its step scatters from glass to glass by 0.6 to 1.2 V, depending on the layer, so only the mean of many is a prediction. A state's shares are as the DFT code divides it among the atoms, and another division would give other shares.", "zero_of_the_shifts": "The blank only adds HfO₂ to HfO₂, which should shift nothing, yet its vacuum step lies 0.26 ± 0.05 V from that of the stack with no layer, for an unknown cause. So the zero of these shifts is unsure by about that much, and those from the blank were mostly more negative than the measured ones.", "threshold_shift_of_all_cells_V": {"mean": -0.517, "standard_error": 0.08, "cells": 126, "mean_from_the_stack_with_no_layer": -0.257}, "r2SCAN": {"vacuum_step_hafnia_less_silica_eV": -1.8, "slab_gap_eV": 3.839, "highest_filled_state_shares": {"O": 0.93, "Si": 0.04, "Hf": 0.0, "Ta": 0.0, "Li": 0.02}, "lowest_empty_state_shares": {"O": 0.35, "Si": 0.0, "Hf": 0.16, "Ta": 0.49, "Li": 0.0}, "threshold_shift_V": -0.025, "largest_force_left_eV_per_angstrom": 0.108, "dopants": {"Li": {"effective_coordination_number": 3.65, "oxygen_bond_angstrom": 2.023, "share_of_its_oxygens_on_Si": 0.29, "share_of_its_oxygens_on_Hf": 0.29}, "Ta": {"effective_coordination_number": 5.03, "oxygen_bond_angstrom": 1.955, "share_of_its_oxygens_on_Si": 0.15, "share_of_its_oxygens_on_Hf": 0.7}}, "Si_O_Si_bridges": 45, "oxygens_on_one_Si": 6, "O_O_bonds": 0}, "structure_from_the_learned_potentials": {"cell_angstrom": [10.5, 10.5, 29.0], "elements": "O Si O O O O O O Si Si O O O Si O O O Si O O Si O O O Si Si O Si Si Si Si O O O O O O Si Si O Si O Si O O O O O Si Si O O O Si O O O Si O O Si O Si O O Si Si O O O O O Hf O O O Hf O O O O O O O O O Hf O Hf O O O O O O O Hf O O O O O Hf O Hf O O O Hf O Hf Hf Hf O O O Hf O Hf Hf O O O Hf Hf O Hf O Hf O O Hf O O O Hf O Hf Hf Hf O Hf O O O Ta O O O O O Ta O O O Li Ta Ta O O O O Ta O O Li Ta O", "tags": "110000110001111101010001101100011000100010010101110001001001010101101000212111222211222212122122111221111212222212121111211221222122111112122111111111111111111111111111", "positions_angstrom": [[0.512, 4.933, 11.584], [0.686, 1.292, 9.389], [7.84, 9.416, 5.708], [8.157, 5.403, 7.497], [1.144, 0.239, 5.954], [3.814, 4.537, 5.695], [7.897, 8.906, 10.043], [6.925, 0.842, 9.678], [5.002, 1.686, 6.23], [2.759, 5.348, 6.658], [5.724, 2.92, 5.484], [4.382, 1.769, 12.6], [5.519, 9.241, 10.545], [3.83, 0.419, 13.32], [8.644, 4.5, 12.762], [5.638, 7.151, 12.22], [7.448, 3.324, 9.005], [9.362, 5.215, 11.541], [1.737, 1.59, 8.076], [2.203, 0.411, 13.337], [8.158, 5.497, 5.869], [0.932, 2.723, 5.756], [3.029, 6.828, 6.076], [9.084, 4.942, 9.946], [9.029, 8.262, 11.064], [9.995, 9.21, 8.76], [10.286, 8.347, 10.088], [1.206, 3.498, 11.316], [6.322, 9.556, 6.274], [4.019, 7.942, 6.692], [8.679, 4.283, 8.547], [5.029, 5.745, 10.12], [8.887, 6.793, 11.676], [1.177, 5.092, 6.556], [6.14, 9.698, 7.892], [0.122, 8.522, 5.711], [10.203, 0.546, 13.684], [4.744, 5.787, 8.554], [5.435, 4.437, 5.938], [9.903, 0.354, 8.809], [4.757, 5.865, 11.732], [5.652, 0.36, 5.613], [0.051, 3.935, 6.334], [5.121, 4.341, 12.241], [9.838, 3.474, 7.729], [5.152, 2.679, 10.221], [8.956, 8.503, 7.747], [0.984, 0.528, 10.907], [0.855, 0.913, 12.53], [6.259, 2.222, 9.13], [4.578, 7.365, 8.128], [5.369, 8.294, 5.86], [9.338, 4.465, 5.38], [5.642, 8.79, 12.125], [8.583, 6.984, 5.469], [2.973, 9.179, 6.601], [0.54, 2.807, 9.984], [1.333, 9.26, 6.558], [5.412, 1.902, 7.775], [2.836, 3.478, 11.211], [9.041, 8.372, 6.126], [4.295, 9.514, 12.68], [1.845, 1.586, 6.457], [6.911, 9.276, 13.022], [5.596, 4.886, 7.501], [4.368, 3.048, 11.576], [6.616, 9.764, 9.476], [3.397, 1.702, 6.047], [9.349, 9.269, 12.27], [3.217, 5.222, 8.24], [0.969, 8.95, 8.115], [6.674, 5.241, 5.24], [6.439, 7.835, 23.334], [2.384, 10.034, 16.65], [10.395, 6.096, 23.707], [4.339, 5.077, 15.094], [0.327, 0.878, 15.879], [1.57, 4.237, 18.172], [2.337, 9.592, 23.754], [5.142, 9.584, 23.704], [2.655, 4.337, 21.93], [10.436, 4.348, 21.744], [3.865, 9.39, 20.187], [9.706, 2.603, 20.053], [2.337, 6.087, 23.748], [7.911, 0.838, 21.943], [6.437, 0.835, 23.33], [7.583, 9.589, 23.76], [10.495, 4.473, 19.646], [10.442, 0.839, 21.747], [9.733, 5.619, 15.776], [10.387, 2.6, 23.698], [2.661, 0.837, 21.939], [3.887, 8.101, 17.923], [5.192, 7.829, 21.745], [7.914, 7.842, 21.949], [2.693, 10.015, 18.738], [3.287, 6.124, 12.373], [3.936, 2.959, 19.886], [5.185, 4.334, 21.738], [2.331, 2.591, 23.749], [1.058, 7.237, 14.341], [5.856, 0.946, 19.598], [9.193, 9.59, 20.128], [3.15, 2.627, 17.979], [10.444, 7.853, 21.754], [1.486, 6.97, 16.942], [7.908, 4.343, 21.937], [3.775, 6.086, 22.221], [7.578, 2.589, 23.749], [9.026, 6.092, 22.233], [1.188, 4.341, 23.327], [2.688, 6.126, 18.358], [5.19, 0.831, 21.742], [9.306, 7.417, 17.723], [5.14, 6.08, 23.699], [5.37, 7.954, 19.629], [5.762, 9.615, 16.51], [10.098, 7.826, 19.569], [7.993, 5.742, 17.611], [5.136, 2.587, 23.696], [4.39, 0.318, 14.87], [4.026, 6.156, 20.005], [1.193, 7.842, 23.337], [1.188, 0.841, 23.332], [3.801, 7.775, 14.968], [3.777, 9.588, 22.226], [7.583, 6.085, 23.758], [9.021, 2.592, 22.224], [6.845, 1.212, 17.735], [10.393, 9.6, 23.718], [3.772, 2.588, 22.219], [6.562, 2.716, 20.069], [4.113, 4.621, 17.82], [6.472, 9.545, 19.63], [2.788, 6.134, 14.271], [6.626, 4.148, 17.876], [6.433, 4.336, 23.326], [10.31, 0.737, 19.5], [9.03, 9.592, 22.238], [2.662, 7.84, 21.942], [5.476, 4.331, 19.59], [0.967, 9.225, 19.183], [9.158, 5.972, 20.07], [6.981, 5.627, 15.895], [4.014, 9.154, 16.118], [6.664, 2.871, 15.206], [10.192, 9.403, 15.58], [9.511, 4.37, 17.887], [1.641, 4.668, 15.125], [4.658, 2.466, 16.55], [8.64, 9.517, 14.011], [4.234, 0.832, 18.378], [6.56, 6.42, 19.012], [9.931, 0.796, 17.576], [8.458, 3.153, 14.057], [0.398, 4.022, 16.319], [5.623, 4.217, 16.141], [1.649, 2.309, 16.525], [8.672, 7.766, 14.655], [1.762, 1.282, 19.095], [7.708, 0.386, 15.045], [10.458, 7.45, 15.809], [9.895, 2.711, 15.452], [0.831, 2.535, 12.575], [8.2, 5.91, 14.166], [6.208, 1.075, 16.061], [1.168, 6.313, 19.635]]}, "structure_after_r2SCAN": {"cell_angstrom": [10.5, 10.5, 29.0], "elements": "O Si O O O O O O Si Si O O O Si O O O Si O O Si O O O Si Si O Si Si Si Si O O O O O O Si Si O Si O Si O O O O O Si Si O O O Si O O O Si O O Si O Si O O Si Si O O O O O Hf O O O Hf O O O O O O O O O Hf O Hf O O O O O O O Hf O O O O O Hf O Hf O O O Hf O Hf Hf Hf O O O Hf O Hf Hf O O O Hf Hf O Hf O Hf O O Hf O O O Hf O Hf Hf Hf O Hf O O O Ta O O O O O Ta O O O Li Ta Ta O O O O Ta O O Li Ta O", "tags": "110000110001111101010001101100011000100010010101110001001001010101101000212111222211222212122122111221111212222212121111211221222122111112122111111111111111111111111111", "positions_angstrom": [[0.44, 5.044, 11.528], [0.647, 1.348, 9.335], [7.84, 9.416, 5.708], [8.157, 5.403, 7.497], [1.144, 0.239, 5.954], [3.814, 4.537, 5.695], [7.774, 8.872, 10.011], [6.86, 0.863, 9.718], [5.002, 1.686, 6.23], [2.759, 5.348, 6.658], [5.724, 2.92, 5.484], [4.086, 1.9, 12.377], [5.353, 9.275, 10.414], [3.585, 0.563, 13.115], [8.492, 4.526, 12.606], [5.478, 7.283, 12.199], [7.448, 3.324, 9.005], [9.286, 5.283, 11.477], [1.737, 1.59, 8.076], [1.966, 0.475, 13.285], [8.158, 5.497, 5.869], [0.932, 2.723, 5.756], [3.029, 6.828, 6.076], [9.062, 5.043, 9.886], [8.923, 8.297, 11.022], [9.995, 9.21, 8.76], [10.217, 8.349, 10.093], [1.151, 3.634, 11.178], [6.322, 9.556, 6.274], [4.019, 7.942, 6.692], [8.679, 4.283, 8.547], [5.094, 5.794, 10.098], [8.786, 6.85, 11.685], [1.177, 5.092, 6.556], [6.14, 9.698, 7.892], [0.122, 8.522, 5.711], [9.942, 0.836, 13.396], [4.744, 5.787, 8.554], [5.435, 4.437, 5.938], [9.903, 0.354, 8.809], [4.638, 5.989, 11.651], [5.652, 0.36, 5.613], [0.051, 3.935, 6.334], [4.927, 4.465, 12.209], [9.838, 3.474, 7.729], [5.143, 2.813, 10.165], [8.956, 8.503, 7.747], [0.97, 0.608, 10.821], [0.726, 1.067, 12.386], [6.241, 2.25, 9.126], [4.578, 7.365, 8.128], [5.369, 8.294, 5.86], [9.338, 4.465, 5.38], [5.415, 8.913, 12.0], [8.583, 6.984, 5.469], [2.973, 9.179, 6.601], [0.427, 2.864, 9.922], [1.333, 9.26, 6.558], [5.412, 1.902, 7.775], [2.756, 3.682, 10.927], [9.041, 8.372, 6.126], [4.051, 9.665, 12.474], [1.845, 1.586, 6.457], [6.662, 9.519, 12.833], [5.596, 4.886, 7.501], [4.233, 3.208, 11.422], [6.543, 9.792, 9.46], [3.397, 1.702, 6.047], [9.188, 9.4, 12.147], [3.217, 5.222, 8.24], [0.969, 8.95, 8.115], [6.674, 5.241, 5.24], [6.111, 8.174, 22.902], [2.123, 10.285, 16.27], [10.067, 6.436, 23.275], [4.001, 5.374, 14.771], [0.118, 1.156, 15.5], [1.244, 4.529, 17.771], [2.009, 9.932, 23.322], [4.814, 9.923, 23.271], [2.328, 4.676, 21.498], [10.108, 4.688, 21.312], [3.541, 9.724, 19.765], [9.379, 2.933, 19.625], [2.01, 6.426, 23.316], [7.583, 1.178, 21.511], [6.109, 1.175, 22.898], [7.255, 9.928, 23.328], [10.16, 4.807, 19.216], [10.114, 1.179, 21.315], [9.449, 5.893, 15.363], [10.059, 2.939, 23.266], [2.333, 1.177, 21.507], [3.591, 8.344, 17.568], [4.864, 8.169, 21.313], [7.586, 8.182, 21.517], [2.356, 10.35, 18.336], [3.114, 6.314, 12.076], [3.643, 3.242, 19.493], [4.857, 4.674, 21.306], [2.003, 2.931, 23.317], [0.748, 7.546, 13.922], [5.516, 1.28, 19.207], [8.868, 9.925, 19.695], [2.855, 2.932, 17.573], [10.116, 8.193, 21.322], [1.242, 7.226, 16.513], [7.58, 4.683, 21.505], [3.448, 6.426, 21.789], [7.25, 2.928, 23.317], [8.698, 6.432, 21.801], [0.86, 4.68, 22.895], [2.387, 6.417, 17.976], [4.863, 1.17, 21.31], [9.04, 7.71, 17.31], [4.812, 6.419, 23.267], [5.067, 8.291, 19.218], [5.526, 9.846, 16.224], [9.773, 8.161, 19.155], [7.682, 6.074, 17.173], [4.808, 2.927, 23.264], [4.19, 0.565, 14.631], [3.725, 6.468, 19.609], [0.866, 8.182, 22.905], [0.86, 1.18, 22.9], [3.531, 8.031, 14.638], [3.449, 9.927, 21.794], [7.255, 6.425, 23.326], [8.693, 2.932, 21.792], [6.57, 1.516, 17.402], [10.065, 9.94, 23.286], [3.444, 2.928, 21.787], [6.246, 3.052, 19.659], [3.807, 4.912, 17.446], [6.146, 9.887, 19.274], [2.459, 6.425, 13.92], [6.332, 4.486, 17.47], [6.106, 4.676, 22.894], [9.995, 1.07, 19.085], [8.702, 9.932, 21.806], [2.334, 8.179, 21.51], [5.169, 4.658, 19.178], [0.646, 9.545, 18.777], [8.828, 6.304, 19.648], [6.689, 5.91, 15.465], [3.774, 9.371, 15.822], [6.35, 3.13, 14.83], [9.93, 9.671, 15.26], [9.188, 4.689, 17.465], [1.326, 4.936, 14.709], [4.387, 2.768, 16.187], [8.371, 9.783, 13.798], [3.929, 1.126, 17.941], [6.252, 6.783, 18.566], [9.675, 1.092, 17.167], [8.115, 3.196, 13.815], [0.096, 4.311, 15.926], [5.334, 4.502, 15.737], [1.406, 2.601, 16.126], [8.348, 8.035, 14.448], [1.457, 1.608, 18.705], [7.454, 0.734, 14.747], [10.181, 7.72, 15.426], [9.629, 2.962, 15.108], [0.909, 2.673, 12.461], [7.952, 6.119, 13.818], [5.916, 1.339, 15.738], [0.845, 6.631, 19.212]]}, "run_times": ["melt and quench of 2 cells with the learned potential PET-MAD, 64 runs (168 atoms): 2,199 to 11,601 s each on 4 vCPUs (AMD EPYC, Intel Xeon).", "r²SCAN relaxation, 127 runs (168 atoms): 124 to 690 s each on 16 vCPUs (AMD EPYC, Intel Xeon).", "HSE06 single point, 4 runs (168 atoms): 436 to 1,161 s each on 16 vCPUs (AMD EPYC, Intel Xeon)."]}